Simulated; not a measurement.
{"formula": "PdGeO4", "space_group": "C2/m", "property": "point defect", "of": {"defect": "Sb on Ge's site"}, "method": {"name": "r²SCAN+rVV10 supercell at one k-point, searched from several starting structures in PBEsol, corrected for its size, and set against HSE06's band edges", "program": "VASP 6.6.1, with our DFT code for the band edges and the permittivity, and pydefect 0.10.1 for the correction"}, "notes": ["Charges from +1 to −1 were calculated, in a supercell of 72 atoms whose images lie 9.9 Å apart. There, at one mean-value k-point, away from Γ, VASP relaxed ten defect structures with PBEsol, and then, with r²SCAN+rVV10, the best at each charge that the defect held. A relaxation stops, often at its first step in the second functional, once it is predicted to gain under 4 meV more in the first or 8 meV in the second, and that gain is counted. One that runs out of steps may have up to 50 meV left. The size correction (after Kumagai and Oba) uses a static permittivity of 3.7 to 14.9 by axis.", "Only the nearest neighbours are listed, so longer bonds may be left out.", "The remaining notes are on the crystal's structure and ground state.", "In our tests on compounds of Rh, Ir, Pd, Pt or Au with oxygen or a halogen, the gap in r²SCAN+rVV10 was typically 30 to 50% narrower than HSE06's, which may itself be too wide."], "caution": "Some of these results are doubtful; see the notes after them.", "values": {"stable_charges": null, "transition_levels": null, "formation_energy_with_fermi_level_at_valence_band_top_eV": null, "formation_energy_with_fermi_level_in_mid_gap_eV": null}, "structure": {"cell": {"a": 8.943, "b": 2.937, "c": 5.132, "beta": 101}, "sites": [["Pd", "2a", 0, 0, 0], ["Ge", "2d", 0, 0.5, 0.5], ["O", "4i", 0.1097, 0, 0.3792], ["O", "4i", 0.3891, 0, 0.1441]], "relaxed_in": "r²SCAN+rVV10", "starting_structure": "a calculated one from the Alexandria database"}, "ground_state": {"method": "r²SCAN+rVV10", "program": "our DFT code", "energy_above_hull_meV_per_atom": 95, "magnetic_order": "none"}, "notes_on_the_results": {"notes": ["The band edges are HSE06's, by our DFT code, 3.1 eV apart. Aligned by the mean electrostatic potential, HSE06's valence-band top lies 0.95 eV below r²SCAN+rVV10's, and its conduction-band bottom 0.36 eV above r²SCAN+rVV10's, whose gap is 1.79 eV with the supercell's settings. Unless it is said below, a deep level stays put while those edges move, so its depth changes by that edge's shift.", "The defect's levels aren't settled, since at a charge of −1 a run didn't finish or didn't settle.", "The study goes on without counting those runs of the defect, so none of the numbers below is settled. As the Fermi level rises through the gap, the defect's charge goes from +1 to 0. (+1/0) lies 2.15 eV above the valence-band top and 0.96 eV below the conduction-band bottom: its electron traps itself on a single Pd (one with 6 O neighbours). That comes from the closed shell's own orbital, counted from the band edge, which avoids the self-interaction that spreads such a carrier. This level moves with that edge, so HSE06's shift is no part of its depth.", "At a charge of +1, it has 6 O at 2.00 Å, where Ge had 6 O at 1.90 to 1.93 Å. At a charge of 0 the defect has the trapped electron. 50% of its orbital is on one Pd, with 30% in all on two O nearby. The Pd's 6 bonds to O, of 1.97 to 2.02 Å, lengthen by between 0.01 and 0.18 Å.", "Formation energy, not settled: −0.04 eV with the Fermi level in mid-gap (−1.60 eV at the valence-band top and 0.56 eV at the conduction-band bottom), with chemical potentials, counted from the elements at 0 K, of −4.76 eV for Sb and −5.17 eV for Ge, in equilibrium with solid GeO₂ from the Materials Project, solid PdO₂ (structure by analogy), solid Pd₂O₃ from OQMD and solid Pd₂SbO₆ from Alexandria. By these energies the crystal can't form from O₂ at 1000 K and 1 bar (−1.10 eV for O), so, of the growths that its competing phases allow, the one that needs the least of that gas is taken, whether or not it is the best. Where the energy is below zero, the defect would form until it had moved the Fermi level. These energies put the crystal 95 meV per atom above its competing phases of other formulas, so it is taken as level with them, which narrows the chemical potentials' range or fixes them.", "At a charge of 0 the defect can capture a hole from the valence-band top, which frees 2.15 eV. Its luminescence isn't settled, since its levels aren't, so these numbers are only for information. The atoms then move, by 1.5 amu^½ Å in mass-weighted distance, and give 0.69 eV to phonons, so the emission peaks at 1.47 eV. Of that relaxation, 0.15 eV is the correction for the cell's size, mostly for the ions' polarisation beyond it. The motion and its forces are only those within the cell. By the forces that set off that motion, the phonons' mean energy is 58 meV, and so the Huang–Rhys factor is 12. That makes the band 0.47 eV wide at half its height in the cold, and 0.52 eV at 300 K. The two states' parabolas cross 0.78 eV up, which is the classical barrier to capture without light. Any error in HSE06's gap passes into these energies.", "At a charge of −1 at least one starting structure didn't settle, or rearranged the whole cell, and is left out. At a charge of −1 the extra electrons spread widely from each of the search's usual starting structures that settled in PBEsol, whose conduction band lies too low. So four distorted starting structures were relaxed again at a k-point where that band lies 0.10 eV higher. None gave a settled structure with those electrons localised in the gap. A DX centre isn't ruled out."], "on_the_method": {"known_error": "Twenty donors' levels were 0.15 eV from measured ones on average, but the seven deeper than 0.1 eV were 0.4 off and the worst 1.4; formation energies were 0.5 eV off for Schottky and Frenkel pairs, nearly all in halides, and a like calculation of neutral oxygen vacancies was 0.8 eV off."}}, "run_times": {"this_property": ["Our DFT code, r²SCAN single point, 2 runs (6 atoms): 5 s (128 k-points) and 9 s (648 k-points) on 4 vCPUs (AMD EPYC).", "Our DFT code, r²SCAN single point with band energies, 3 runs (6 atoms, 128 k-points): from 6 s (bands at 45 k-points) to 8 s (bands at 235 k-points) on 4 vCPUs (AMD EPYC), summing to 20 s.", "Our DFT code, HSE06 single point with band energies (6 atoms, 128 k-points, bands at 4 k-points): 43 s on 16 vCPUs (AMD EPYC).", "Our DFT code, r²SCAN single point with band energies (6 atoms, 288 k-points, bands at 4 k-points): 7 s on 4 vCPUs (AMD EPYC).", "Our DFT code, r²SCAN DFPT Γ-point phonons, permittivity and Born charges with their ground state (6 atoms, 240 k-points, further k-points of its own for the field's response): 17 s on 16 vCPUs (AMD EPYC).", "pydefect, finite-size charge corrections, 13 runs: 2 to 3 s each on 4 vCPUs, summing to 30 s.", "Its runs, timed or not, include those on the perfect crystal, and any on an element, but not those behind its hull of competing phases."]}}